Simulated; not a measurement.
{"formula": "Ba2Sr6Mg", "space_group": "P-6m2", "property": "plasma frequency and Fermi velocity", "method": {"name": "r²SCAN", "program": "The DFT code and BoltzTraP2 26.3.1", "known_error": "In our tests on 28 metals, its plasma frequencies missed the measured ones by 13% in the median and were mostly too high, most of all in the magnets Fe and FeSn, at 1.7 and 2.6 times the measured."}, "notes": ["BoltzTraP2 interpolated the bands from 348 irreducible k-points. The sums over the Fermi surface are at 300 K, without spin–orbit coupling. The plasma frequency is Drude's, unscreened. All electrons are taken to have one mean free path λ, which isn't calculated. Correlations that make electrons heavier are left out.", "These are the figures of the magnetic order that is given, and can change much with that order."], "caution": "The crystal's structure or ground state is in some doubt; see the notes after the results.", "structure": {"cell": {"a": 4.331, "c": 30.735}, "sites": [["Ba", "2g", 0, 0, 0.317], ["Sr", "2g", 0, 0, 0.0857], ["Sr", "2h", "1/3", "2/3", 0.1996], ["Sr", "2h", "1/3", "2/3", 0.434], ["Mg", "1c", "1/3", "2/3", 0]], "relaxed_in": "r²SCAN", "starting_structure": "a calculated one from the Alexandria database"}, "values": {"plasma_frequency_eV": 1.47, "rms_fermi_velocity_1e5_m_per_s": 2.84, "resistivity_times_mean_free_path_1e-16_ohm_m2": 77.8, "lowest_plasma_frequency_eV": 0.23, "highest_plasma_frequency_eV": 1.79, "resistivity_times_mean_free_path_along_best_axis_1e-16_ohm_m2": 52.9, "resistivity_times_mean_free_path_along_worst_axis_1e-16_ohm_m2": null}, "ground_state": {"method": "r²SCAN", "program": "dft", "energy_above_hull_meV_per_atom": 72, "magnetic_order": "ferromagnetic"}, "notes_on_the_results": {"notes": ["The plasma frequency is 1.79 eV in the ab plane and 0.23 along c, with a root mean square of 1.47.", "The resistivity times λ is 52.9 × 10⁻¹⁶ Ω m² in the ab plane and 1300 along c, with a harmonic mean of 77.8. A product of over 999 isn't given as a value, since it is only rough, and the k-mesh's noise can make it far too low.", "The mean plasma frequency is 1.07 eV for the majority spin and 1.00 eV for the minority spin, which add in squares. In these sums the two spins have 0.29 and 0.28 states per eV and atom, with root-mean-square velocities of 2.89 and 2.77 × 10⁵ m/s. With one relaxation time, the current's spin polarisation is 7%, in favour of the majority spin.", "The remaining notes are on the crystal's structure and ground state.", "DFT often gives a metal weak moments that the real one lacks, so this one's may not be real.", "In its magnetic order, a distortion shifts atoms by up to 0.02 Å, which is averaged out in the structure that is given."]}, "run_times": {"this_property": ["r²SCAN single point with band energies, 7 runs (9 atoms, 288 k-points, spin-polarised): from 41 s (bands at 128 k-points) to 4.0 min (bands at 348 k-points) on 16 vCPUs, summing to 16 min.", "BoltzTraP2, band interpolation and Boltzmann transport, 4 runs (9 atoms): from 2 s (22 bands, 27 irreducible k-points) to 4 s (23 bands, 348 irreducible k-points) on 4 vCPUs (AMD EPYC), summing to 10 s.", "Together these used 4.2 vCPU-hours."]}}